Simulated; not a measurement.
{"formula": "Sr2MgPt4Ge3", "space_group": "P-4m2", "property": "Bader charges", "method": {"name": "r²SCAN, with Bader's analysis of the density", "program": "our DFT code", "known_error": "In our tests on over 100 crystals, our DFT code's and VASP's mean charges of an element differed by 0.01 e in the median, and by about 0.3 e at most, in perchlorates, where our DFT code's match a calculation with all the electrons."}, "notes": ["Sites are numbered by element in the order of the structure's list, and are given only where an element's atoms differ by 0.05 e or more.", "A Bader charge is not an oxidation state: in a salt it's usually smaller, and in an alloy it also counts how the atoms share the space.", "Our own script averages the atoms' charges, and gives any maximum of the density on a bond between two like atoms of a non-metal or metalloid to those atoms.", "Electrons between the atoms, as in an electride, count as an atom's unless the density has a maximum there.", "The values leave out spin–orbit coupling."], "values": {"mean_charges_e": {"Sr": 1.43, "Mg": 1.55, "Pt": -1.26, "Ge": 0.22}, "charges_of_unlike_sites_e": {"Pt1": -0.85, "Pt2": -0.86, "Pt3": -1.67, "Ge1": 0.0, "Ge2": 0.33}, "mean_basin_volumes_Å3": {"Sr": 17.8, "Mg": 6.1, "Pt": 26.5, "Ge": 17.2}}, "structure": {"cell": {"a": 4.369, "c": 10.451}, "sites": [["Sr", "2g", 0, 0.5, 0.2546], ["Mg", "1a", 0, 0, 0], ["Pt", "1c", 0.5, 0.5, 0.5], ["Pt", "1d", 0, 0, 0.5], ["Pt", "2g", 0, 0.5, 0.8635], ["Ge", "1b", 0.5, 0.5, 0], ["Ge", "2g", 0, 0.5, 0.6244]], "relaxed_in": "r²SCAN", "starting_structure": "a calculated one from the Alexandria database"}, "ground_state": {"method": "r²SCAN", "program": "our DFT code", "energy_above_hull_meV_per_atom": 39, "magnetic_order": "none"}, "run_times": {"this_property": ["Our DFT code, r²SCAN single point with Bader charges (10 atoms, 432 k-points): 23 s on 4 vCPUs (AMD EPYC)."]}}